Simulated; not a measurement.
{"formula": "La2Mg2Al15", "space_group": "R-3m", "property": "relaxed structure and formation energy", "method": {"name": "r²SCAN", "program": "dft", "known_error": "On alloys and other crystals with few anions or none in our tests, it missed measured formation enthalpies by 0.05 eV per atom and volumes by 1.5% on average. Its competing phases and elements may have used any of our builds. Put on one zero, their energies agreed within 0.13 meV per atom in nine of ten, but about one magnetic run in fifty ended in another state."}, "notes": ["A learned potential took the relaxation's first steps, and DFT finished it. No distortion of lower symmetry was looked for, except any that an order of spins or orbitals brings, so the crystal may be unstable against one.", "The hull is built from a list of measured and predicted phases of these elements, in the same method. Most of those were relaxed by a learned potential and then loosely by DFT, which in a few left the potential's cell as it was.", "The states at the Fermi level are averaged over about 0.1 eV.", "A label such as Al1 counts that element's sites, in the structure's order.", "The formation energy is relative to double hcp La, hcp Mg and fcc Al.", "Our list of phases has no other structure of this formula, so none was compared."], "structure": {"cell": {"a": 9.483, "c": 13.825}, "sites": [["La", "6c", 0, 0, 0.3475], ["Mg", "6c", 0, 0, 0.1024], ["Al", "9d", 0.5, 0, 0.5], ["Al", "18f", 0.2931, 0, 0], ["Al", "18h", 0.1651, 0.8349, 0.4851]], "relaxed_in": "r²SCAN", "before_relaxation": {"source": "a calculated one from the Alexandria database", "space_group": "R-3m", "cell": {"a": 9.522, "c": 13.956}, "sites": [["La", "6c", 0, 0, 0.3477], ["Mg", "6c", 0, 0, 0.1024], ["Al", "9d", 0.5, 0, 0.5], ["Al", "18f", 0.2937, 0, 0], ["Al", "18h", 0.1642, 0.8358, 0.4847]]}}, "values": {"formation_energy_eV_per_atom": -0.202, "energy_above_hull_meV_per_atom": 6, "cohesive_energy_eV_per_atom": 3.63, "band_gap_eV": 0.0, "states_at_fermi_level_per_eV_per_atom": 0.47, "unenhanced_sommerfeld_coefficient_mJ_per_K2_per_mol_of_atoms": 1.11, "density_g_per_cm3": 3.38, "volume_Å3_per_atom": 18.89, "magnetic_order": "none", "dimensions_of_bonding": 3, "is_polar": false, "nearest_neighbours_Å": {"Al–Al": 2.71, "Mg–Mg": 2.83, "La–Al": 3.31}, "neighbours": {"La": "18 Al at 3.31 to 3.71 Å and 1 Mg at 3.39 Å", "Mg": "1 Mg at 2.83 Å, 12 Al (3 at 2.88, 3 at 2.97 and 6 at 3.12 Å) and 1 La at 3.39 Å", "Al1": "8 Al (4 at 2.71 and 4 at 2.76 Å), 2 Mg at 2.88 Å and 2 La at 3.71 Å [icosahedron]", "Al2": "8 Al at 2.71 to 2.89 Å, 2 Mg at 3.12 Å and 2 La at 3.37 Å [distorted icosahedron]", "Al3": "8 Al at 2.74 to 2.89 Å, 1 Mg at 2.97 Å and 3 La (1 at 3.31, 1 at 3.57 and 1 at 3.59 Å) [distorted icosahedron]"}, "lowest_mixture_of_other_formulas": [{"formula": "La3Al11", "space_group": "Immm", "share_of_atoms": 0.491, "formation_energy_eV_per_atom": -0.414, "structure_is_from": "the Materials Project"}, {"formula": "MgAl2", "space_group": "P6_3/mmc", "share_of_atoms": 0.316, "formation_energy_eV_per_atom": -0.012, "structure_is_from": "the Materials Project"}, {"formula": "Al", "share_of_atoms": 0.193}], "energy_above_that_mixture_meV_per_atom": 6}, "notes_on_the_results": {"notes": ["The relaxed crystal is itself among the listed phases, one from Alexandria.", "No moments survive from a start with parallel spins."]}, "run_times": {"relaxation_and_ground_state": ["The learned potential PET-MAD, first guess at the structure, which DFT may not use (19 atoms): 10 s on 4 vCPUs (AMD EPYC).", "r²SCAN single point, 2 runs (19 atoms): 10 s (108 k-points, light settings) and 14 s (32 k-points, spin-polarised) on 4 vCPUs (AMD EPYC).", "r²SCAN single point, 2 runs (19 atoms): 9 s (7×7×7 k-mesh) and 9 s (108 k-points, spin-polarised, light settings) on 16 vCPUs (AMD EPYC).", "r²SCAN relaxation (19 atoms, 112 k-points, 5 steps): 8 s on 16 vCPUs (AMD EPYC).", "r²SCAN single point with band energies (19 atoms, 175 k-points, bands at 101 k-points): 15 s on 16 vCPUs (AMD EPYC).", "Together these used 13 vCPU-minutes."]}}